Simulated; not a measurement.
{"material": "amorphous SiO₂/largely crystalline HfO₂ with an oxide layer of 50% Ca and 50% Ga", "family": "dipole layers between amorphous silica and largely crystalline hafnia", "design": {"dopant": "Ca", "codopant": "Ga", "share": 50}, "added_cations_1e14_per_cm2": {"Ca": 3.63, "Ga": 3.63}, "method": "Learned potentials made this structure. NEP89 quenched the two films, and PET-MAD relaxed them, and then, with every mass set to 25 u, melted the middle of the stack at 5000 K, held it at 3200 K for 4.5 ps, cooled it to 1400 K in 9 ps and then to 100 K, and relaxed it. r²SCAN at 500 eV (PAW, Γ point, dipole correction) then relaxed it for up to 12 steps, towards 0.12 eV/Å. Atoms tagged 0 stayed where the potentials put them, and those tagged 2 moved as one body. The undoped stacks' and crystalline oxides' values were calculated beforehand in the DFT code, with the same PAW files. A threshold shift is the vacuum step of a blank, which is the same stack with a layer of HfO₂, less this stack's.", "check_against_measurements": "This method missed its check: for six elements, differences between mean shifts were 0.32 V off, where 0.25 was allowed and predicting no change gives 0.44. That supports a large change's direction, and not its size. The other quantities are unchecked. No measured shift was compared for Ca. No measured shift was compared for Ga.", "limits": "There is no silicon channel, gate metal or fixed charge, and the layer was put at the interface by hand. The potentials have no explicit long-range electrostatics. PET-MAD's energies favour large dipoles more than r²SCAN's do, so it probably exaggerates differences between layers. The slab's free faces can set its gap. The melt's height is fixed by an assumed volume for each oxide, which the added thickness mostly repeats.", "note": "This is one small glass. Its step scatters from glass to glass by 0.6 to 1.2 V, depending on the layer, so only the mean of many is a prediction. A state's shares are as the DFT code divides it among the atoms, and another division would give other shares.", "zero_of_the_shifts": "The blank only adds HfO₂ to HfO₂, which should shift nothing, yet its vacuum step lies 0.26 ± 0.05 V from that of the stack with no layer, for an unknown cause. So the zero of these shifts is unsure by about that much, and those from the blank were mostly more negative than the measured ones.", "threshold_shift_of_all_cells_V": {"mean": -0.454, "standard_error": 0.081, "cells": 127, "mean_from_the_stack_with_no_layer": -0.193}, "r2SCAN": {"vacuum_step_hafnia_less_silica_eV": -0.753, "slab_gap_eV": 4.076, "highest_filled_state_shares": {"O": 0.94, "Si": 0.01, "Hf": 0.03, "Ca": 0.0, "Ga": 0.01}, "lowest_empty_state_shares": {"O": 0.6, "Si": 0.06, "Hf": 0.06, "Ca": 0.04, "Ga": 0.23}, "threshold_shift_V": -0.599, "largest_force_left_eV_per_angstrom": 0.08, "dopants": {"Ca": {"effective_coordination_number": 5.02, "oxygen_bond_angstrom": 2.339, "share_of_its_oxygens_on_Si": 0.3, "share_of_its_oxygens_on_Hf": 0.7}, "Ga": {"effective_coordination_number": 3.71, "oxygen_bond_angstrom": 1.829, "share_of_its_oxygens_on_Si": 0.54, "share_of_its_oxygens_on_Hf": 0.38}}, "Si_O_Si_bridges": 42, "oxygens_on_one_Si": 12, "O_O_bonds": 0}, "structure_from_the_learned_potentials": {"cell_angstrom": [10.5, 10.5, 29.0], "elements": "O O O O Si O O Si O Si O Si O O O O O Si Si O O Si Si Si O Si O O O Si O O O Si Si O O O Si O Si O O Si O Si O O Si O O O O O Si O O O O O O Si O Si Si O O O Si O O Si O O Hf O O O O O Hf O Hf Hf O O O Hf Hf O Hf Hf O O Hf Hf O O O O O O O O O Hf O O Hf Hf O O O O O O O Hf O O O Hf Hf Hf O Hf Hf O O O Hf O O O Hf O O O Hf O Hf O Hf O O Ca O O O Ca O Ca Ga Ga O O Ga O Ga O O Ca", "tags": "111010101100111010101010011111110101000001110000000000011001110011110001112212122212112122222111111122121221212212112121112111222212211221112122111111111111111111", "positions_angstrom": [[3.74, 0.523, 12.225], [9.302, 9.922, 11.277], [0.582, 2.921, 15.904], [5.884, 2.443, 5.768], [0.914, 4.467, 15.292], [0.564, 1.267, 5.683], [7.216, 2.81, 12.707], [8.22, 1.629, 8.568], [9.088, 5.997, 9.304], [3.123, 6.026, 10.552], [4.979, 0.571, 7.533], [3.121, 4.092, 7.951], [5.139, 2.323, 14.292], [0.636, 9.294, 9.828], [2.031, 2.433, 12.709], [8.508, 2.124, 5.528], [7.782, 8.11, 10.086], [9.2, 8.319, 6.145], [1.765, 8.381, 9.22], [8.0, 7.351, 5.539], [5.436, 0.63, 10.261], [5.835, 0.018, 8.786], [8.736, 8.372, 11.404], [1.862, 1.843, 9.045], [3.276, 1.653, 5.899], [4.431, 8.03, 9.164], [8.204, 2.12, 10.126], [3.295, 4.875, 9.397], [0.488, 4.74, 10.948], [2.259, 0.869, 12.957], [8.44, 4.582, 11.319], [1.899, 6.968, 9.992], [7.012, 6.582, 7.816], [9.623, 5.596, 10.783], [3.934, 6.487, 6.438], [3.231, 9.092, 9.424], [9.583, 1.3, 7.765], [5.411, 6.386, 5.743], [4.66, 1.943, 6.718], [0.157, 7.94, 5.496], [6.974, 6.236, 6.215], [0.029, 4.331, 13.916], [3.162, 1.899, 9.975], [8.365, 2.973, 11.528], [1.915, 0.639, 7.954], [9.534, 1.0, 6.161], [1.792, 3.168, 8.083], [2.84, 7.321, 5.578], [8.152, 7.243, 8.776], [7.395, 0.229, 8.38], [2.162, 9.77, 5.692], [4.149, 7.168, 7.879], [7.429, 4.682, 5.896], [3.195, 5.057, 6.663], [1.643, 8.293, 6.076], [4.897, 2.876, 11.67], [4.495, 7.047, 10.452], [9.048, 9.944, 5.894], [7.467, 2.858, 7.81], [9.716, 7.074, 11.54], [3.044, 5.707, 12.115], [5.649, 3.246, 13.087], [4.41, 3.12, 7.807], [1.981, 0.748, 6.308], [4.294, 1.537, 11.043], [0.62, 1.408, 10.05], [5.727, 8.928, 8.958], [1.182, 10.43, 12.154], [7.337, 3.072, 6.202], [9.196, 7.953, 7.748], [1.437, 8.235, 7.672], [0.272, 10.492, 10.829], [4.89, 0.026, 16.191], [9.499, 8.746, 17.595], [2.24, 0.511, 23.076], [0.487, 6.909, 23.5], [5.844, 2.91, 17.804], [2.243, 9.757, 21.492], [0.501, 8.975, 19.849], [5.741, 9.765, 21.488], [9.239, 0.512, 23.074], [5.74, 7.238, 21.689], [9.179, 9.757, 19.244], [5.74, 0.514, 23.073], [7.175, 0.292, 18.722], [1.702, 0.885, 18.208], [5.74, 1.988, 21.683], [7.696, 2.052, 17.92], [7.491, 8.351, 21.972], [7.491, 4.469, 23.445], [5.74, 5.764, 23.077], [0.492, 3.097, 21.974], [3.991, 4.468, 23.449], [0.506, 3.615, 19.713], [5.317, 8.628, 15.562], [0.529, 2.488, 17.9], [7.196, 5.521, 18.929], [4.326, 5.568, 18.943], [0.354, 5.581, 16.302], [2.455, 4.822, 14.867], [0.49, 4.467, 23.446], [9.241, 7.233, 21.68], [6.385, 10.09, 14.051], [7.493, 6.911, 23.499], [7.536, 8.544, 19.835], [7.491, 3.101, 21.972], [2.24, 7.23, 21.686], [7.6, 1.644, 15.94], [3.989, 8.349, 21.976], [9.031, 4.748, 19.347], [7.49, 9.719, 23.447], [0.489, 9.717, 23.443], [9.561, 1.105, 18.508], [2.24, 1.98, 21.685], [7.532, 3.131, 19.868], [1.947, 6.291, 18.488], [3.988, 6.91, 23.504], [5.754, 4.184, 19.338], [9.241, 1.983, 21.685], [2.328, 3.464, 17.774], [3.972, 3.25, 19.923], [2.466, 4.56, 19.358], [3.99, 3.1, 21.974], [3.843, 5.942, 13.995], [7.248, 8.126, 15.588], [3.749, 7.229, 18.01], [2.24, 5.76, 23.078], [5.74, 4.516, 21.49], [3.989, 1.66, 23.5], [3.991, 9.718, 23.449], [2.328, 9.859, 19.302], [7.489, 1.662, 23.498], [9.238, 9.761, 21.489], [3.929, 8.379, 19.838], [5.688, 9.624, 19.344], [9.241, 4.51, 21.488], [0.49, 1.658, 23.504], [4.167, 6.906, 16.037], [0.539, 7.321, 17.317], [9.523, 10.28, 14.462], [9.24, 5.763, 23.072], [9.13, 3.528, 17.75], [0.491, 8.346, 21.971], [2.242, 4.509, 21.493], [4.587, 7.867, 13.758], [7.699, 7.329, 17.737], [0.826, 8.046, 15.431], [5.37, 4.78, 13.514], [2.288, 8.643, 17.7], [3.828, 1.758, 17.473], [9.711, 6.377, 18.611], [9.322, 2.189, 14.538], [6.042, 1.038, 15.167], [8.044, 9.21, 14.326], [4.158, 0.357, 19.182], [2.075, 0.303, 14.461], [0.704, 9.652, 14.798], [7.745, 8.393, 12.664], [0.666, 3.591, 12.365], [9.692, 2.387, 12.244], [5.528, 8.338, 17.738], [5.517, 9.052, 12.181]]}, "structure_after_r2SCAN": {"cell_angstrom": [10.5, 10.5, 29.0], "elements": "O O O O Si O O Si O Si O Si O O O O O Si Si O O Si Si Si O Si O O O Si O O O Si Si O O O Si O Si O O Si O Si O O Si O O O O O Si O O O O O O Si O Si Si O O O Si O O Si O O Hf O O O O O Hf O Hf Hf O O O Hf Hf O Hf Hf O O Hf Hf O O O O O O O O O Hf O O Hf Hf O O O O O O O Hf O O O Hf Hf Hf O Hf Hf O O O Hf O O O Hf O O O Hf O Hf O Hf O O Ca O O O Ca O Ca Ga Ga O O Ga O Ga O O Ca", "tags": "111010101100111010101010011111110101000001110000000000011001110011110001112212122212112122222111111122121221212212112121112111222212211221112122111111111111111111", "positions_angstrom": [[3.766, 0.497, 12.207], [9.311, 9.929, 11.265], [0.654, 2.788, 15.757], [5.884, 2.443, 5.768], [0.974, 4.351, 15.201], [0.564, 1.267, 5.683], [7.256, 2.775, 12.677], [8.22, 1.629, 8.568], [9.078, 5.986, 9.29], [3.122, 6.022, 10.539], [4.979, 0.571, 7.533], [3.121, 4.092, 7.951], [5.192, 2.282, 14.258], [0.623, 9.307, 9.794], [2.049, 2.391, 12.66], [8.508, 2.124, 5.528], [7.795, 8.124, 10.07], [9.2, 8.319, 6.145], [1.766, 8.393, 9.218], [8.0, 7.351, 5.539], [5.444, 0.631, 10.25], [5.835, 0.018, 8.786], [8.766, 8.37, 11.377], [1.862, 1.843, 9.045], [3.276, 1.653, 5.899], [4.425, 8.033, 9.162], [8.209, 2.118, 10.114], [3.299, 4.878, 9.382], [0.51, 4.732, 10.886], [2.28, 0.832, 12.929], [8.476, 4.576, 11.319], [1.906, 6.98, 9.986], [7.012, 6.582, 7.816], [9.646, 5.592, 10.76], [3.934, 6.487, 6.438], [3.231, 9.101, 9.418], [9.583, 1.3, 7.765], [5.411, 6.386, 5.743], [4.66, 1.943, 6.718], [0.157, 7.94, 5.496], [6.974, 6.236, 6.215], [0.061, 4.294, 13.841], [3.167, 1.89, 9.966], [8.399, 2.967, 11.508], [1.915, 0.639, 7.954], [9.534, 1.0, 6.161], [1.792, 3.168, 8.083], [2.84, 7.321, 5.578], [8.152, 7.243, 8.776], [7.395, 0.229, 8.38], [2.162, 9.77, 5.692], [4.149, 7.168, 7.879], [7.429, 4.682, 5.896], [3.195, 5.057, 6.663], [1.643, 8.293, 6.076], [4.921, 2.86, 11.651], [4.493, 7.045, 10.44], [9.048, 9.944, 5.894], [7.467, 2.858, 7.81], [9.755, 7.078, 11.494], [3.044, 5.656, 12.083], [5.695, 3.214, 13.059], [4.41, 3.12, 7.807], [1.981, 0.748, 6.308], [4.3, 1.527, 11.036], [0.614, 1.419, 10.033], [5.723, 8.928, 8.953], [1.224, 10.398, 12.097], [7.337, 3.072, 6.202], [9.196, 7.953, 7.748], [1.437, 8.235, 7.672], [0.274, 10.501, 10.808], [4.945, -0.086, 16.129], [9.545, 8.542, 17.438], [2.34, 0.243, 22.918], [0.588, 6.642, 23.342], [5.95, 2.698, 17.662], [2.343, 9.49, 21.334], [0.592, 8.713, 19.658], [5.841, 9.497, 21.33], [9.339, 0.244, 22.916], [5.84, 6.97, 21.531], [9.256, 9.53, 19.098], [5.84, 0.247, 22.914], [7.275, 0.071, 18.604], [1.791, 0.681, 18.107], [5.84, 1.72, 21.524], [7.799, 1.829, 17.796], [7.591, 8.084, 21.814], [7.591, 4.202, 23.287], [5.84, 5.496, 22.919], [0.592, 2.83, 21.816], [4.091, 4.201, 23.291], [0.602, 3.374, 19.556], [5.365, 8.525, 15.476], [0.616, 2.277, 17.75], [7.294, 5.282, 18.776], [4.42, 5.32, 18.773], [0.408, 5.448, 16.223], [2.509, 4.711, 14.778], [0.59, 4.2, 23.287], [9.341, 6.965, 21.521], [6.417, 10.02, 13.985], [7.593, 6.644, 23.341], [7.628, 8.297, 19.673], [7.591, 2.834, 21.813], [2.34, 6.962, 21.528], [7.678, 1.465, 15.815], [4.089, 8.082, 21.818], [9.131, 4.524, 19.2], [7.591, 9.452, 23.289], [0.589, 9.449, 23.285], [9.654, 0.874, 18.33], [2.34, 1.713, 21.526], [7.632, 2.888, 19.715], [2.052, 6.092, 18.369], [4.088, 6.642, 23.346], [5.852, 3.956, 19.196], [9.341, 1.716, 21.526], [2.398, 3.277, 17.615], [4.061, 2.999, 19.751], [2.558, 4.34, 19.209], [4.09, 2.833, 21.816], [3.888, 5.878, 13.96], [7.287, 8.014, 15.471], [3.85, 7.008, 17.892], [2.34, 5.493, 22.919], [5.84, 4.248, 21.332], [4.09, 1.393, 23.342], [4.092, 9.451, 23.291], [2.425, 9.638, 19.165], [7.589, 1.394, 23.34], [9.338, 9.493, 21.331], [4.039, 8.123, 19.69], [5.792, 9.397, 19.211], [9.341, 4.242, 21.33], [0.59, 1.391, 23.345], [4.276, 6.731, 15.911], [0.627, 7.165, 17.24], [9.592, 10.191, 14.396], [9.34, 5.496, 22.913], [9.223, 3.318, 17.597], [0.591, 8.079, 21.813], [2.342, 4.242, 21.335], [4.584, 7.824, 13.676], [7.777, 7.087, 17.571], [0.916, 7.931, 15.344], [5.438, 4.752, 13.469], [2.416, 8.444, 17.556], [3.918, 1.591, 17.462], [9.803, 6.179, 18.523], [9.361, 2.115, 14.448], [6.064, 0.959, 15.1], [8.086, 9.157, 14.279], [4.249, 0.114, 19.099], [2.104, 0.24, 14.421], [0.759, 9.547, 14.752], [7.772, 8.353, 12.623], [0.711, 3.575, 12.298], [9.735, 2.361, 12.181], [5.615, 8.145, 17.595], [5.537, 9.009, 12.129]]}, "run_times": ["melt and quench of 2 cells with the learned potential PET-MAD, 64 runs (162 atoms): 1,924 to 5,153 s each on 4 vCPUs (AMD EPYC, Intel Xeon).", "r²SCAN relaxation, 127 runs (162 atoms): 104 to 951 s each on 16 vCPUs (AMD EPYC, Intel Xeon).", "HSE06 single point, 4 runs (162 atoms): 453 to 1,264 s each on 16 vCPUs (AMD EPYC, Intel Xeon)."]}